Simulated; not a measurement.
{"formula": "Rb2Sc2Sb2S", "space_group": "I4/mmm", "property": "relaxed structure and formation energy", "method": {"name": "r²SCAN+rVV10", "program": "dft"}, "notes": ["A learned potential took the relaxation's first steps, and DFT finished it. No distortion of lower symmetry was looked for, except any that an order of spins or orbitals brings, so the crystal may be unstable against one.", "The values with spin–orbit coupling rest on a further run, with no atom moved. All the others leave it out.", "The hull is built from a list of measured and predicted phases of these elements, in the same method. Most of those were relaxed by a learned potential and then loosely by DFT, which in a few left the potential's cell as it was.", "In our tests the cohesive energies of 22 transition metals missed by 0.4 eV per atom on average, and a compound carries its elements' errors in proportion.", "The states at the Fermi level are averaged over about 0.1 eV.", "Our list of phases has no other structure of this formula, so none was compared."], "structure": {"cell": {"a": 4.924, "c": 18.251}, "sites": [["Rb", "4e", 0, 0, 0.1815], ["Sc", "4c", 0, 0.5, 0], ["Sb", "4e", 0, 0, 0.3955], ["S", "2a", 0, 0, 0]], "relaxed_in": "r²SCAN+rVV10", "before_relaxation": {"source": "a calculated one from the Alexandria database", "space_group": "I4/mmm", "cell": {"a": 4.958, "c": 18.579}, "sites": [["Rb", "4e", 0, 0, 0.18], ["Sc", "4c", 0, 0.5, 0], ["Sb", "4e", 0, 0, 0.3969], ["S", "2a", 0, 0, 0]]}}, "values": {"formation_energy_eV_per_atom": -1.238, "energy_above_hull_meV_per_atom": 0, "cohesive_energy_eV_per_atom": 3.92, "band_gap_eV": 0.0, "states_at_fermi_level_per_eV_per_atom": 0.2, "unenhanced_sommerfeld_coefficient_mJ_per_K2_per_mol_of_atoms": 0.47, "density_g_per_cm3": 4.03, "volume_Å3_per_atom": 31.61, "magnetic_order": "none", "formation_energy_with_spin_orbit_eV_per_atom": -1.239, "band_gap_with_spin_orbit_eV": 0.0, "states_at_fermi_level_with_spin_orbit_per_eV_per_atom": 0.19, "dimensions_of_bonding": 3, "is_polar": false, "nearest_neighbours_Å": {"Sc–S": 2.46, "Sc–Sb": 3.11, "Rb–S": 3.31}, "neighbours": {"Rb": "1 S at 3.31 Å and 5 Sb (4 at 3.76 and 1 at 3.91 Å)", "Sc": "2 S at 2.46 Å (180° apart), 4 Sb at 3.11 Å and 4 Sc at 3.48 Å", "Sb": "4 Sc at 3.11 Å, 5 Rb (4 at 3.76 and 1 at 3.91 Å) and 1 Sb at 3.81 Å", "S": "4 Sc at 2.46 Å and 2 Rb at 3.31 Å [SSc₄Rb₂ octahedron]"}, "lowest_mixture_of_other_formulas": [{"formula": "Rb3ScSb2", "space_group": "Ibam", "share_of_atoms": 0.429, "formation_energy_eV_per_atom": -0.755, "structure_is_by_analogy": true}, {"formula": "ScSb", "space_group": "Fm-3m", "share_of_atoms": 0.286, "formation_energy_eV_per_atom": -1.13, "structure_is_from": "the Materials Project"}, {"formula": "RbScS2", "space_group": "R-3m", "share_of_atoms": 0.286, "formation_energy_eV_per_atom": -2.024}], "energy_above_that_mixture_meV_per_atom": -13}, "notes_on_the_results": {"notes": ["The formation energy is relative to bcc Rb, hcp Sc (ferromagnetic in r²SCAN+rVV10, unlike the real metal; the moments lower that metal by about 40 meV per Sc atom), rhombohedral Sb and orthorhombic S₈.", "The relaxed crystal is itself among the listed phases, one from Alexandria.", "No moments survive from a start with parallel spins.", "It has no gap, as the valence and conduction bands overlap, by at least 0.43 eV.", "With spin–orbit coupling it has no gap, as the valence and conduction bands overlap by at least 0.22 eV. Without it there is none, as they overlap by at least 0.43 eV. The two overlaps come from different k-points, so a change in them needn't all be the coupling's."], "on_the_method": {"known_error": "On compounds with a large volume per atom in our tests, it missed measured formation enthalpies by 0.06 eV per atom and volumes by 1.7% on average. Its competing phases and elements may have used any of our builds. Put on one zero, their energies agreed within 0.13 meV per atom in nine of ten, but about one magnetic run in fifty ended in another state."}}, "run_times": {"relaxation_and_ground_state": ["The learned potential PET-MAD, first guess at the structure, which DFT may not use (7 atoms): 10 s on 4 vCPUs (Intel Xeon).", "r²SCAN+rVV10 single point, 4 runs (7 atoms): from 12 s (147 k-points, light settings) to 23 s (75 k-points, spin-polarised) on 4 vCPUs (Intel Xeon), summing to 66 s.", "r²SCAN+rVV10 relaxation (7 atoms, 243 k-points, 5 steps): 5 s on 16 vCPUs (AMD EPYC).", "r²SCAN+rVV10 single point with band energies, 2 runs (7 atoms, 243 k-points): 5 s (bands at 127 k-points) and 8 s (bands at 348 k-points) on 16 vCPUs (AMD EPYC).", "r²SCAN+rVV10 single point with band energies, 2 runs (7 atoms, 243 k-points): 7 s (bands at 25 k-points) and 11 s (bands at 17 k-points) on 4 vCPUs.", "r²SCAN+rVV10 single point with density of states (7 atoms, 147 k-points, 1,176-point k-mesh for the density of states): 9 s on 16 vCPUs (Intel Xeon).", "r²SCAN+rVV10+SOC single point with density of states (7 atoms, 147 k-points, 1,176-point k-mesh for the density of states): 13 s on 16 vCPUs (AMD EPYC).", "r²SCAN+rVV10+SOC single point with band energies (7 atoms, 147 k-points, bands at 11 k-points): 8 s on 16 vCPUs (AMD EPYC).", "Together these used 19 vCPU-minutes."]}}